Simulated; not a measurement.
{"material": "amorphous SiO₂/largely crystalline HfO₂ with an oxide layer of 75% Li and 25% Pr", "family": "dipole layers between amorphous silica and largely crystalline hafnia", "design": {"dopant": "Pr", "codopant": "Li", "share": 75}, "added_cations_1e14_per_cm2": {"Li": 5.44, "Pr": 1.81}, "method": "Learned potentials made this structure. NEP89 quenched the two films, and PET-MAD relaxed them, and then, with every mass set to 25 u, melted the middle of the stack at 5000 K, held it at 3200 K for 4.5 ps, cooled it to 1400 K in 9 ps and then to 100 K, and relaxed it. r²SCAN in our DFT code at 500 eV (PAW, Γ point, dipole correction) then relaxed it for up to 12 steps, towards 0.12 eV/Å. Atoms tagged 0 stayed where the potentials put them, and those tagged 2 moved as one body. The undoped stacks' and crystalline oxides' values were calculated beforehand in our DFT code, with the same PAW files. A threshold shift is the vacuum step of a blank, which is the same stack with a layer of HfO₂, less this stack's. The learned potential is poor for open 4f shells, so it melted La in place of Pr, and only the DFT relaxation tells the two apart. There Pr is trivalent, with its 4f electrons held in the core, so their levels are left out of the gap.", "check_against_measurements": "This method missed its check: for six elements, differences between mean shifts were 0.32 V off, where 0.25 was allowed and predicting no change gives 0.44. That supports a large change's direction, and not its size. The other quantities are unchecked. No measured shift was compared for Li. No measured shift was compared for Pr.", "limits": "There is no silicon channel, gate metal or fixed charge, and the layer was put at the interface by hand. The potentials have no explicit long-range electrostatics. PET-MAD's energies favour large dipoles more than r²SCAN's do, so it probably exaggerates differences between layers. The slab's free faces can set its gap. The melt's height is fixed by an assumed volume for each oxide, which the added thickness mostly repeats.", "note": "This is one small glass. Its step scatters from glass to glass by 0.6 to 1.2 V, depending on the layer, so only the mean of many is a prediction. A state's shares are as our DFT code divides it among the atoms, and another division would give other shares.", "caution": "Some of these results are doubtful; see the notes after them.", "zero_of_the_shifts": "The blank only adds HfO₂ to HfO₂, which should shift nothing, yet its vacuum step lies 0.26 ± 0.05 V from that of the stack with no layer, for an unknown cause. So the zero of these shifts is unsure by about that much, and those from the blank were mostly more negative than the measured ones.", "threshold_shift_of_all_cells_V": {"mean": -0.906, "standard_error": 0.068, "cells": 128, "mean_from_the_stack_with_no_layer": -0.641}, "r2SCAN": {"vacuum_step_hafnia_less_silica_eV": -1.045, "slab_gap_eV": 3.532, "highest_filled_state_shares": {"Si": 0.04, "O": 0.93, "Hf": 0.0, "Li": 0.02, "Pr": 0.0}, "lowest_empty_state_shares": {"Si": 0.0, "O": 0.4, "Hf": 0.6, "Li": 0.0, "Pr": 0.0}, "threshold_shift_V": -0.738, "largest_force_left_eV_per_angstrom": 0.067, "dopants": {"Li": {"effective_coordination_number": 2.96, "oxygen_bond_angstrom": 1.95, "share_of_its_oxygens_on_Si": 0.8, "share_of_its_oxygens_on_Hf": 0.4}, "Pr": {"effective_coordination_number": 4.62, "oxygen_bond_angstrom": 2.359, "share_of_its_oxygens_on_Si": 0.82, "share_of_its_oxygens_on_Hf": 0.18}}, "Si_O_Si_bridges": 39, "oxygens_on_one_Si": 18, "O_O_bonds": 0}, "structure_from_the_learned_potentials": {"cell_angstrom": [10.5, 10.5, 28.0], "elements": "Si Si Si O O Si O Si O O O O O Si O Si O Si O O O Si O O Si O O O O O Si Si Si O Si Si O Si O O O O Si O Si O O O O O Si Si O O O Si Si O O O Si O O Si O O O O O O O O O O Hf O Hf Hf Hf O O Hf O O O O O O Hf Hf O Hf Hf O O Hf Hf O O Hf Hf Hf O O O Hf O Hf O Hf Hf O O O O O Hf O O Hf O O O O O O O O O O Hf O O O O O Hf O O Hf O O O Hf Li O O Li O O O Li Li Li Pr O Li Pr", "tags": "01111111100001010101110111110010001100111110011111000000000100001001011121112222112112211221212212122121211122121112112211112121121122212122222111111111111111", "positions_angstrom": [[6.223, 4.49, 6.623], [6.156, 4.218, 9.747], [8.566, 2.731, 10.81], [5.765, 1.666, 12.413], [6.584, 6.922, 16.746], [1.331, 5.804, 10.629], [0.95, 5.08, 9.228], [6.39, 6.496, 15.201], [7.644, 7.374, 10.801], [4.187, 0.811, 5.972], [7.568, 8.087, 6.074], [6.368, 3.982, 8.15], [7.666, 4.291, 5.875], [3.557, 7.528, 11.344], [9.73, 7.758, 7.555], [5.474, 0.262, 11.682], [4.166, 2.169, 8.166], [0.996, 0.612, 16.158], [9.373, 4.705, 7.809], [8.715, 2.432, 12.353], [5.048, 9.664, 12.789], [5.845, 9.347, 14.201], [4.89, 8.663, 6.427], [6.428, 7.774, 14.146], [0.358, 8.181, 15.494], [5.74, 5.752, 9.879], [7.186, 10.258, 14.135], [6.853, 10.17, 10.93], [3.679, 10.112, 8.266], [10.27, 10.38, 7.282], [7.437, 0.133, 9.434], [9.988, 9.17, 8.296], [6.169, 7.696, 6.883], [6.127, 0.39, 8.447], [6.237, 7.264, 10.014], [4.93, 3.153, 12.175], [9.416, 6.224, 5.525], [9.2, 7.764, 6.02], [9.978, 3.238, 10.189], [3.396, 2.928, 12.606], [3.662, 7.085, 12.876], [2.859, 6.33, 10.49], [0.984, 8.731, 10.567], [8.571, 9.499, 8.973], [10.389, 3.931, 8.822], [4.959, 8.004, 10.697], [8.152, 1.527, 9.763], [7.602, 4.007, 10.465], [2.478, 8.771, 11.198], [9.72, 8.367, 14.392], [9.216, 4.729, 6.179], [3.746, 9.859, 6.646], [6.428, 7.874, 8.506], [5.076, 3.48, 6.017], [2.205, 9.547, 6.105], [0.645, 10.102, 5.949], [0.906, 2.618, 6.28], [0.977, 9.071, 8.916], [0.717, 1.18, 5.477], [5.068, 3.298, 10.497], [3.995, 2.358, 6.546], [5.842, 6.102, 6.584], [2.51, 2.918, 6.154], [4.596, 0.791, 8.928], [4.408, 0.587, 10.512], [0.59, 2.769, 7.9], [10.373, 3.712, 5.603], [0.033, 9.581, 11.545], [10.183, 8.895, 5.254], [0.186, 6.931, 16.517], [0.873, 0.914, 14.594], [5.8, 4.224, 12.909], [9.788, 4.72, 20.924], [4.388, 3.54, 18.853], [8.101, 4.071, 16.312], [2.793, 6.343, 16.891], [1.039, 0.585, 21.217], [6.288, 8.494, 22.314], [2.784, 3.247, 22.316], [6.288, 9.968, 20.924], [4.366, 0.972, 19.033], [9.79, 2.357, 18.71], [6.287, 1.995, 20.731], [0.886, 0.783, 19.155], [5.844, 9.253, 18.291], [4.536, 1.951, 22.689], [1.038, 1.956, 22.689], [0.446, 9.54, 16.486], [6.059, 2.436, 18.504], [9.787, 3.249, 22.316], [2.789, 9.97, 20.93], [9.792, 6.719, 18.53], [6.284, 3.246, 22.316], [0.975, 4.986, 11.922], [1.038, 7.204, 22.69], [9.791, 8.498, 22.318], [4.52, 10.234, 17.294], [2.788, 1.998, 20.731], [7.98, 6.057, 19.177], [4.537, 0.584, 21.216], [4.535, 5.832, 21.209], [9.966, 9.872, 18.427], [6.291, 7.244, 20.727], [4.581, 6.372, 18.897], [8.033, 1.951, 22.687], [3.062, 6.684, 14.697], [1.875, 5.191, 14.714], [2.713, 2.3, 18.508], [8.039, 7.201, 22.683], [1.037, 5.837, 21.213], [6.608, 7.528, 18.604], [1.034, 4.398, 22.742], [8.008, 3.025, 18.222], [0.987, 3.346, 18.431], [2.879, 3.724, 16.892], [4.536, 4.392, 22.737], [1.033, 4.787, 16.672], [1.117, 5.893, 19.048], [9.794, 2.0, 20.732], [2.788, 8.496, 22.316], [5.819, 1.32, 16.942], [2.419, 0.998, 16.872], [6.157, 4.094, 17.061], [8.483, 0.623, 19.097], [8.036, 4.393, 22.738], [4.863, 5.88, 15.309], [9.79, 9.97, 20.929], [10.146, 1.206, 16.984], [0.69, 8.374, 18.892], [6.287, 4.718, 20.924], [2.533, 7.428, 18.64], [1.787, 8.249, 14.72], [4.539, 7.199, 22.683], [2.786, 7.247, 20.729], [9.798, 7.25, 20.73], [4.84, 9.477, 15.424], [8.036, 5.832, 21.212], [3.07, 9.017, 17.771], [2.784, 4.72, 20.927], [8.037, 0.582, 21.216], [4.54, 9.641, 22.741], [8.036, 9.642, 22.742], [1.04, 9.646, 22.746], [4.397, 4.995, 17.329], [9.668, 1.975, 15.089], [8.58, 8.394, 18.221], [9.606, 4.928, 17.501], [9.068, 6.68, 9.729], [7.925, 2.536, 15.167], [7.577, 5.451, 14.874], [10.437, 3.645, 15.478], [7.511, 4.217, 13.331], [1.252, 9.796, 13.342], [7.394, 1.721, 13.468], [8.524, 8.78, 12.554], [0.348, 7.183, 10.606], [7.137, 0.968, 15.729], [1.334, 3.319, 13.359]]}, "structure_after_r2SCAN": {"cell_angstrom": [10.5, 10.5, 28.0], "elements": "Si Si Si O O Si O Si O O O O O Si O Si O Si O O O Si O O Si O O O O O Si Si Si O Si Si O Si O O O O Si O Si O O O O O Si Si O O O Si Si O O O Si O O Si O O O O O O O O O O Hf O Hf Hf Hf O O Hf O O O O O O Hf Hf O Hf Hf O O Hf Hf O O Hf Hf Hf O O O Hf O Hf O Hf Hf O O O O O Hf O O Hf O O O O O O O O O O Hf O O O O O Hf O O Hf O O O Hf Li O O Li O O O Li Li Li Pr O Li Pr", "tags": "01111111100001010101110111110010001100111110011111000000000100001001011121112222112112211221212212122121211122121112112211112121121122212122222111111111111111", "positions_angstrom": [[6.223, 4.49, 6.623], [6.176, 4.224, 9.742], [8.579, 2.739, 10.776], [5.794, 1.652, 12.402], [6.778, 6.92, 16.534], [1.318, 5.838, 10.583], [0.928, 5.108, 9.191], [6.51, 6.448, 15.012], [7.651, 7.353, 10.775], [4.187, 0.811, 5.972], [7.568, 8.087, 6.074], [6.368, 3.982, 8.15], [7.666, 4.291, 5.875], [3.567, 7.54, 11.271], [9.73, 7.758, 7.555], [5.489, 0.259, 11.663], [4.166, 2.169, 8.166], [1.101, 0.606, 15.979], [9.373, 4.705, 7.809], [8.709, 2.468, 12.325], [5.042, 9.647, 12.739], [5.912, 9.264, 14.082], [4.89, 8.663, 6.427], [6.534, 7.713, 13.936], [0.451, 8.166, 15.325], [5.723, 5.746, 9.892], [7.237, 10.199, 14.01], [6.868, 10.169, 10.914], [3.679, 10.112, 8.266], [10.27, 10.38, 7.282], [7.44, 0.137, 9.423], [9.988, 9.17, 8.296], [6.169, 7.696, 6.883], [6.127, 0.39, 8.447], [6.238, 7.255, 10.003], [4.964, 3.134, 12.144], [9.416, 6.224, 5.525], [9.2, 7.764, 6.02], [10.008, 3.217, 10.183], [3.431, 2.884, 12.532], [3.759, 7.037, 12.768], [2.838, 6.371, 10.403], [0.991, 8.749, 10.555], [8.571, 9.499, 8.973], [10.389, 3.931, 8.822], [4.953, 8.039, 10.613], [8.156, 1.536, 9.738], [7.642, 4.035, 10.43], [2.477, 8.78, 11.203], [9.779, 8.321, 14.27], [9.216, 4.729, 6.179], [3.746, 9.859, 6.646], [6.428, 7.874, 8.506], [5.076, 3.48, 6.017], [2.205, 9.547, 6.105], [0.645, 10.102, 5.949], [0.906, 2.618, 6.28], [0.977, 9.071, 8.916], [0.717, 1.18, 5.477], [5.125, 3.25, 10.466], [3.995, 2.358, 6.546], [5.842, 6.102, 6.584], [2.51, 2.918, 6.154], [4.596, 0.791, 8.928], [4.408, 0.586, 10.51], [0.59, 2.769, 7.9], [10.373, 3.712, 5.603], [0.05, 9.636, 11.504], [10.183, 8.895, 5.254], [0.311, 6.918, 16.356], [0.957, 0.926, 14.414], [5.815, 4.231, 12.855], [9.914, 4.734, 20.733], [4.502, 3.521, 18.677], [8.23, 4.045, 16.138], [2.9, 6.32, 16.737], [1.165, 0.599, 21.026], [6.414, 8.507, 22.123], [2.91, 3.26, 22.126], [6.414, 9.981, 20.734], [4.484, 0.955, 18.853], [9.913, 2.371, 18.526], [6.414, 2.009, 20.541], [1.014, 0.796, 18.968], [5.975, 9.234, 18.138], [4.662, 1.964, 22.498], [1.164, 1.969, 22.498], [0.55, 9.537, 16.298], [6.176, 2.422, 18.304], [9.914, 3.262, 22.126], [2.915, 9.984, 20.74], [9.906, 6.724, 18.347], [6.411, 3.259, 22.125], [0.96, 5.01, 11.862], [1.164, 7.217, 22.499], [9.917, 8.512, 22.127], [4.652, 10.201, 17.147], [2.914, 2.011, 20.54], [8.098, 6.051, 18.992], [4.664, 0.597, 21.025], [4.662, 5.845, 21.019], [10.077, 9.868, 18.25], [6.417, 7.257, 20.536], [4.723, 6.365, 18.699], [8.16, 1.964, 22.497], [3.159, 6.689, 14.591], [1.992, 5.178, 14.578], [2.822, 2.279, 18.319], [8.165, 7.214, 22.492], [1.163, 5.85, 21.023], [6.726, 7.495, 18.402], [1.16, 4.411, 22.552], [8.121, 3.021, 18.047], [1.119, 3.353, 18.279], [2.991, 3.696, 16.716], [4.662, 4.405, 22.547], [1.151, 4.777, 16.537], [1.234, 5.898, 18.86], [9.92, 2.013, 20.542], [2.915, 8.509, 22.125], [5.932, 1.285, 16.757], [2.526, 0.99, 16.672], [6.268, 4.065, 16.875], [8.604, 0.634, 18.912], [8.162, 4.406, 22.548], [4.975, 5.883, 15.178], [9.916, 9.984, 20.739], [10.268, 1.206, 16.811], [0.809, 8.377, 18.706], [6.413, 4.731, 20.733], [2.65, 7.43, 18.462], [1.871, 8.236, 14.541], [4.665, 7.212, 22.492], [2.913, 7.261, 20.539], [9.925, 7.263, 20.54], [4.935, 9.305, 15.329], [8.163, 5.846, 21.021], [3.17, 9.025, 17.608], [2.911, 4.733, 20.737], [8.164, 0.595, 21.026], [4.666, 9.654, 22.55], [8.163, 9.656, 22.551], [1.166, 9.659, 22.556], [4.512, 4.958, 17.156], [9.766, 1.958, 14.923], [8.698, 8.397, 18.042], [9.724, 4.909, 17.352], [9.073, 6.648, 9.689], [8.036, 2.456, 15.091], [7.68, 5.388, 14.673], [10.531, 3.63, 15.34], [7.574, 4.205, 13.115], [1.314, 9.829, 13.188], [7.418, 1.705, 13.439], [8.558, 8.778, 12.458], [0.335, 7.213, 10.596], [7.312, 0.861, 15.646], [1.379, 3.326, 13.272]]}, "notes_on_the_results": {"known_limit": "Where our DFT code holds a lanthanide's 4f shell in the core, it uses pslibrary's PAW files with an added f projector. That projector was set by agreement with VASP, so a repeat in VASP isn't wholly independent. "}, "run_times": ["melt and quench of 2 cells with the learned potential PET-MAD, 64 runs (158 atoms): 2,025 to 6,160 s each on 4 vCPUs (AMD EPYC, Intel Xeon).", "r²SCAN relaxation in our DFT code, 128 runs (158 atoms): 114 to 981 s each on 16 vCPUs (AMD EPYC, Intel Xeon).", "HSE06 single point in our DFT code, 4 runs (158 atoms): 711 to 928 s each on 16 vCPUs (Intel Xeon)."]}